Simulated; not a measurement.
{"formula": "KCrP2S7", "space_group": "C2", "property": "piezoelectric response", "method": {"name": "r²SCAN, from the Berry phases and stresses of strained cells, the Born charges and the vibrations at Γ, at 0 K, with those charges from Berry phases, and with the electronic permittivity in HSE06, in its magnetic order", "program": "dft", "known_error": "In our tests of r²SCAN on three crystals like wurtzite, d₃₃ was 2 to 20% from the measured one, and a soft crystal's coefficients, or those whose electrons' and atoms' parts largely cancel, can be much further off; none of those tests was on a magnet."}, "notes": ["Perturbation theory here doesn't take r²SCAN with spin, so the electronic permittivity, on which k² and g rest in part, is HSE06's. In our tests HSE06's electronic permittivity was 5% below the measured one in MnO, and 7 to 25% below PBEsol+U's in four oxides.", "The coefficients are the independent ones of one domain, in Voigt's notation, with x along a and y in the plane of a and b. e is for a held strain, and d for a free crystal. Both change sign in the inverted crystal.", "The remaining notes are on the crystal's structure and ground state.", "r²SCAN can choose the wrong magnetic order, or give one to a crystal that really has none."], "caution": "Some of these results are doubtful; see the notes after them.", "structure": {"cell": {"a": 8.581, "b": 9.698, "c": 6.406, "beta": 97.12}, "sites": [["K", "2a", 0, 0, 0], ["Cr", "2b", 0, 0.3949, 0.5], ["P", "4c", 0.2028, 0.7406, 0.5777], ["S", "2b", 0, 0.8685, 0.5], ["S", "4c", 0.1476, 0.5666, 0.7236], ["S", "4c", 0.1629, 0.3664, 0.2215], ["S", "4c", 0.1794, 0.2249, 0.6754]], "relaxed_in": "r²SCAN", "starting_structure": "a measured one from the Crystallography Open Database"}, "values": {"largest_longitudinal_e_C_per_m2": null, "largest_longitudinal_d_pC_per_N": null, "largest_shear_d_pC_per_N": null, "size_of_hydrostatic_d_pC_per_N": null, "largest_longitudinal_g_mV_m_per_N": null, "largest_thickness_coupling_k2_percent": null, "largest_shear_thickness_coupling_k2_percent": null, "largest_clamped_film_e31f_C_per_m2": null, "largest_harvesting_figure_GPa": null, "e_C_per_m2": null, "d_pC_per_N": null}, "ground_state": {"method": "r²SCAN", "program": "dft", "energy_above_hull_meV_per_atom": 0, "magnetic_order": "antiferromagnetic"}, "notes_on_the_results": {"notes": ["The numbers that follow are only as calculated, and are too unsure to count as results. A small error in the forces would change the coefficients e by more than a quarter, mostly through the vibration at 29 cm⁻¹. That vibration's kinetic energy is 68% S and 29% K.", "Piezoelectric stress coefficients, with x along a and y in the plane of a and b: e₁₄ = 0.01, e₁₆ = −0.03, e₂₁ = 0.13, e₂₂ = −0.14, e₂₃ = 0.06, e₂₅ = 0.08, e₃₄ = 0.03 and e₃₆ = −0.30 C/m². Strain coefficients, for a free crystal, as calculated but too unsure to count: d₁₄ = 2.9, d₁₆ = −1.6, d₂₁ = 1.5, d₂₂ = −2.9, d₂₃ = 2.6, d₂₅ = 11.1, d₃₄ = 5.3 and d₃₆ = −14.7 pC/N.", "Elastic constants, with the atoms free and no field: C₁₁ = 79.3, C₁₂ = 15.6, C₁₃ = 8.3, C₂₂ = 53.8, C₂₃ = 6.1, C₃₃ = 24.1, C₄₄ = 4.7, C₅₅ = 6.1, C₆₆ = 20.7, C₁₅ = 3.1, C₂₅ = −2.2, C₃₅ = 0.0 and C₄₆ = −0.2 GPa.", "The longitudinal e is largest in size along b, at −0.14 C/m². Of that, +0.10 comes from the electrons with the atoms held, and −0.24 from the atoms' shifts, to which the vibration at 271 cm⁻¹ (53% S and 40% Cr, by kinetic energy) gives −0.18.", "A plate's most nearly longitudinal thickness vibration has a coupling k² of up to 0.6%, with the plate's normal along (x, y, z) = (−0.43, −0.43, 0.79). Along it, the static permittivity with the cell held is 9.6, and the stiffness against stretching is 26 GPa. A shear thickness vibration's k² is too unsure to count as a result, since a small error in the forces would change it by more than a quarter.", "A clamped film's transverse coefficient e₃₁,f is too unsure to count as a result, since a small error in the forces would change it by more than a quarter.", "The strain coefficients d are too unsure to count one by one, since together they would change by more than a quarter with C₁₁, C₂₂, … C₆₆ each 1 GPa stiffer and the vibrations stiffer by their likely error. Most of that change comes from the vibrations, the lowest of which is at 29 cm⁻¹. So stiffened, the largest shear coefficient would be 8.6 pC/N. The largest longitudinal d is less sensitive, and is 2.9 pC/N in size, with the field along b. A plate's largest voltage coefficient g is less sensitive, and is 31.1 mV m/N in size, with the field along b. The hydrostatic coefficient is too unsure to count as a result, since a small error in the forces would change it by more than a quarter. For a field along the polar axis, in whichever sense gives the larger result, the least of the three principal strain coefficients is −3.5 pC/N.", "Those oversensitive figures came out as follows: the shear k² 2.5%, e₃₁,f 0.33 C/m², e₃₁,f²/ε 1.4 GPa, the largest shear coefficient 15.6 pC/N and the hydrostatic coefficient 1.2 pC/N.", "A comparison in PBEsol, with a U of 2.8 eV on Cr, on the crystal relaxed again, gave no result. A small error in the forces would change the coefficients e by more than a quarter, mostly through the vibration at 13 cm⁻¹. That vibration's kinetic energy is 70% S and 27% K. That relaxation, and any run in PBEsol with phonons or Berry phases, count in this record's times, but not in its values.", "The remaining notes are on the crystal's structure and ground state.", "Without a U, the gap in r²SCAN of a compound with moments on an open d shell can be several times too narrow."]}, "run_times": {"this_property": ["r²SCAN finite-difference Γ-point phonons with their ground state (22 atoms, 36 k-points, spin-polarised): 8.4 min on 16 vCPUs (AMD EPYC).", "r²SCAN single point with Berry-phase polarisation, 43 runs (22 atoms, spin-polarised): from 13 s (36 k-points) to 33 s (60 k-points) on 16 vCPUs (AMD EPYC), summing to 18 min.", "HSE06 single point (22 atoms, 12 k-points, spin-polarised): 58 s on 16 vCPUs (AMD EPYC).", "HSE06 DFPT permittivity and Born charges with their ground state (22 atoms, 12 k-points, further k-points of its own for the field's response, spin-polarised): 6.5 min on 32 vCPUs (AMD EPYC).", "PBEsol+U single point (22 atoms, 20 k-points, spin-polarised): 20 s on 4 vCPUs (AMD EPYC).", "PBEsol+U single point (22 atoms, 84 k-points, spin-polarised): 14 s on 16 vCPUs (AMD EPYC).", "PBEsol+U relaxation (22 atoms, 20 k-points, spin-polarised, 7 steps): 17 s on 16 vCPUs (AMD EPYC).", "PBEsol+U single point with band energies, 2 runs (22 atoms, 84 k-points, spin-polarised): 29 s (bands at 35 k-points) and 47 s (bands at 75 k-points) on 16 vCPUs (AMD EPYC).", "PBEsol+U DFPT Γ-point phonons, permittivity and Born charges with their ground state (22 atoms, 36 k-points, further k-points of its own for the field's response, spin-polarised): 2.4 min on 16 vCPUs (AMD EPYC).", "PBEsol+U DFPT Γ-point phonons with their ground state (22 atoms, 120 k-points, spin-polarised): 5.8 min on 16 vCPUs (AMD EPYC).", "PBEsol+U single point with Berry-phase polarisation, 9 runs (22 atoms, 96 k-points, spin-polarised): 17 to 30 s each on 16 vCPUs (AMD EPYC), summing to 3.2 min.", "Together these used 14 vCPU-hours."]}}